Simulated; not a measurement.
{"formula": "CaBrCl", "space_group": "P2_1/m", "property": "refractive index and optical absorption", "method": {"name": "r²SCAN+rVV10 by independent particles, moved to HSE06's gap, without excitons, local fields, phonons or spin–orbit coupling", "program": "dft", "known_error": "In our tests on 54 crystals with direct gaps over 1.2 eV, it missed the refractive index measured below the gap by 3% on average, while Abbe numbers were about a quarter too high, and absorption near the edge was often only half the measured."}, "notes": ["Local fields would lower the index and the absorption most for light polarised perpendicular to its layers. In our tests on four layered semiconductors, that index less the one within the layers was 0.2 to 0.6 too high, so a large birefringence may be half the real one, and a small one many times too small or of the wrong sign.", "The onsets rest on HSE06's gap, which is too narrow in such halides, and leave out excitons, which lower a real edge and so take back part of that error. In our tests on five, that gap lay from 1.5 eV under the measured edge of absorption to 0.3 above it.", "The remaining notes are on the crystal's structure and ground state.", "The gap of a halide in r²SCAN+rVV10 is typically 25 to 35% too narrow, by our tests."], "caution": "Some of these results are doubtful; see the notes after them.", "structure": {"cell": {"a": 6.543, "b": 4.161, "c": 7.212, "beta": 112.73}, "sites": [["Ca", "2e", 0.0023, 0.25, 0.2569], ["Br", "2e", 0.258, 0.25, 0.0084], ["Cl", "2e", 0.7708, 0.25, 0.5041]], "relaxed_in": "r²SCAN+rVV10", "starting_structure": "a calculated one from the Alexandria database"}, "values": {"refractive_index_at_long_wavelengths": 1.71, "electronic_permittivity": 2.93, "refractive_index_at_589_nm": 1.74, "refractive_index_at_589_nm_by_polarisation": {"nearly perpendicular to the bc plane": 1.71, "at 3° from c": 1.75, "along b": 1.75}, "birefringence_at_long_wavelengths": 0.033, "birefringence_at_589_nm": 0.034, "abbe_number": 41, "onset_of_direct_absorption_at_1_per_μm_eV": 6.44, "onset_above_band_gap_eV": 0.47, "onset_of_direct_absorption_at_10_per_μm_eV": 6.78, "direct_absorption_at_589_nm_per_μm": 0, "efficiency_of_an_ideal_solar_cell_0.5_μm_thick_by_direct_absorption_percent": 0.0}, "ground_state": {"method": "r²SCAN+rVV10", "program": "dft", "energy_above_hull_meV_per_atom": 18, "magnetic_order": "none"}, "notes_on_the_results": {"notes": ["Every transition is moved up by 0.87 eV, which makes the least direct gap 5.99 eV, as in HSE06. The band gap in HSE06 is 5.97 eV, and without phonons nothing is absorbed between the two.", "The transition across r²SCAN+rVV10's least direct gap, at Γ, is forbidden or nearly so: its Kane energy 2|p|²/m is under 0.01 eV. The first transition at that point whose mean Kane energy is 1 eV or more lies 0.38 eV higher.", "Direct absorption that is under 1 per μm, but can still matter in a thick piece, begins at the least direct gap of 5.99 eV.", "Some polarisation reaches 1 per μm at 6.40 eV, and at 6.74 eV all of them do, a spread of 0.34 eV. The first polarisation lies at 10° from a and the last nearly perpendicular to the ab plane, 87° apart.", "Up to 13 eV, the mean ε₂, smoothed by 0.1 eV, has peaks of 4.1 at 7.7 eV and 5.2 at 9.4 eV.", "Spin–orbit coupling, which is left out, narrows the band gap by 0.07 eV, and may move the onsets by as much."]}, "run_times": {"this_property": ["HSE06 single point with band energies (6 atoms, 45 k-points, bands at 6 k-points): 11 s on 16 vCPUs (Intel Xeon).", "r²SCAN+rVV10 single point with independent-particle optics (6 atoms, 100 k-points, 50-point k-mesh for the optics, 67 bands, k·p interpolation between the k-points): 52 s on 4 vCPUs (Intel Xeon).", "r²SCAN+rVV10 single point with independent-particle optics (6 atoms, 100 k-points, 1 k-point for the optics, 28 empty bands): 21 s on 4 vCPUs (Intel Xeon).", "Together these used 7.8 vCPU-minutes."]}}